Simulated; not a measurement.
{"formula": "NdNi2Al3", "space_group": "P6/mmm", "property": "optical response and colour of a metal", "method": {"name": "r²SCAN", "program": "our DFT code", "known_error": "In our tests on 21 metals, its reflectance near 633 nm missed the measured one by 4 percentage points in the median, but by 19 to 28 in copper, TiN and AuAl₂, and in an earlier test by 38 in VN."}, "notes": ["The spectrum is that of independent particles, without local fields or spin–orbit coupling. The free electrons' damping isn't calculated, but taken as 0.1 eV. The transitions between bands are smeared by 0.1 eV, and their lifetimes, which would smooth peaks and dips, are left out.", "A reflectance is a flat surface's at normal incidence, and the colour is that of its mirror reflection in daylight. They and ε are means over polarisations. The film is free-standing and has that mean ε, and the sunlight is AM1.5G. The sphere is far smaller than the wavelength, and a value for a range is a mean over photon energy. The dip is the lowest clear local minimum from 390 to 750 nm, and its place is only rough.", "The 4f electrons of Nd are held in the core, so every transition from or to them is missing.", "The lowest plasmon is taken as the first energy at which ε₁ rises through zero with an ε₂ under 2, or under 5 if that zero is sharp. The strongest peak of energy loss can lie far higher. Over 8 eV ε₁ often grazes zero, so the plasmon can be many eV wide, and another zero could have counted. Its energy hasn't been tested against measurement.", "The remaining notes are on the crystal's structure and ground state.", "Nd is calculated as trivalent, with its 4f electrons held in the core, so their moment and levels are left out. Its PAW file is pslibrary's, regenerated with an added f projector that was set by agreement with VASP."], "structure": {"cell": {"a": 5.316, "c": 4.002}, "sites": [["Nd", "1a", 0, 0, 0], ["Ni", "2c", "1/3", "2/3", 0], ["Al", "3g", 0.5, 0, 0.5]], "relaxed_in": "r²SCAN", "starting_structure": "a calculated one from the Materials Project"}, "values": {"unscreened_plasma_energy_of_free_electrons_eV": 4.74, "least_unscreened_plasma_energy_over_polarisations_eV": 4.55, "polarisation_of_plasmon_and_onset": "along c", "lowest_plasmon_eV": 15.31, "interband_onset_eV": null, "reflectance_percent": {"450 nm": 52, "550 nm": 45, "633 nm": 44, "650 nm": 44}, "permittivity_at_633_nm": {"ε1": 3.9, "ε2": 15}, "dip_in_reflectance": {"wavelength_nm": 660, "reflectance_percent": 44}, "interband_ε2": {"0.5 eV": 40, "0.75 eV": 18, "1 eV": 15, "1.25 eV": 14, "1.5 eV": 14, "2 eV": 14, "3 eV": 13, "5 eV": 10}, "colour_CIELAB": {"L*": 73, "a*": 1, "b*": -5, "C*": 5}, "sunlight_absorbed_by_an_opaque_piece_percent": 45, "daylight_through_a_10_nm_film_percent": 28, "width_of_hyperbolic_range_eV": 0.0, "absorption_of_a_small_sphere_in_water_um2_per_um3": {"400 to 700 nm": 15, "700 to 1350 nm": 8.6}, "mean_interband_ε2_from_800_to_2500_nm": 18}, "ground_state": {"method": "r²SCAN", "program": "our DFT code", "energy_above_hull_meV_per_atom": 28, "magnetic_order_without_4f_moments": "none"}, "notes_on_the_results": {"notes": ["The free electrons' plasma energy is 4.74 eV (4.5 across c and 5.1 along c). The plasmon is given for light polarised along c, where the crystal conducts best. That polarisation's ε₁ first rises through zero at 1.26 eV, but with an ε₂ of 15 that is too damped to count as a plasmon. The lowest zero that is sharp, or has little loss, is the plasmon at 15.31 eV.", "Up to 8 eV, the mean ε₂ of the transitions between bands has a local peak of 18 at 2.6 eV. For light polarised along c, the ε₂ of the transitions between bands is already over 1 at 0.3 eV, the lowest energy that is looked at, so no onset is given. A clear window, in which it stays under 1 just above the plasmon, is looked for only where the plasmon lies under 5 eV.", "At 633 nm, depending on the polarisation, it reflects 43% across c and 47% along c, a contrast of 4 points.", "The absorption of a small sphere of it in water has no strong, clear peak between 0.5 and 5 eV, but rises to 52 μm² per μm³ by 5 eV. The sphere's plasmon needs ε₁ near −3.5 and a small ε₂.", "From 3.68 eV to 4.19 eV, ε₁ is negative for one polarisation and positive for another, and that is the widest of several such stretches. But to count as hyperbolic it has to be larger in size than ε₂ in both, and no such range is 0.05 eV wide. Within that stretch it comes nearest at 3.99 eV, where ε is −0.76 + 11i across c and 0.91 + 13i along c.", "The remaining notes are on the crystal's structure and ground state.", "The crystal lies 28 meV per atom above another structure of this formula, one built by analogy with a form of LaNi₂Al₃, in space group Cmcm."]}, "run_times": {"this_property": ["Our DFT code, r²SCAN single point with independent-particle optics (6 atoms, 704 k-points, 45 empty bands): 5.0 min on 4 vCPUs (AMD EPYC)."]}}